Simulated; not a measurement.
{"formula": "Mg2MnSnO6", "space_group": "R3", "property": "effective masses", "method": {"name": "r²SCAN+U without spin–orbit coupling or phonons, as the bare bands' conductivity masses, averaged over each edge's carriers at 300 K", "program": "The DFT code and BoltzTraP2 26.3.1"}, "notes": ["A carrier's mass is the harmonic mean over directions.", "The distance to the next band is the least at one k-point, among the states within 0.1 eV of the edge.", "A density-of-states mass is that of one band with both spins which would hold as many carriers.", "The moments are held in their order, which a real crystal may have lost at 300 K. Another order, even of nearly the same energy, can halve or double a heavy mass.", "These masses can depend strongly on the U, and with the same U two codes differed by a quarter in one of our tests. Real carriers in such a crystal may hop as small polarons, which are left out.", "Coordinates of k are in the reciprocal axes of the conventional cell.", "The remaining notes are on the crystal's structure and ground state.", "In our tests on oxides, the gap in r²SCAN with a U missed measured ones by 0.5 eV on average, and was about as often too wide as too narrow.", "r²SCAN+U can choose the wrong magnetic order, or give one to a crystal that really has none."], "caution": "Some of these results are doubtful; see the notes after them.", "values": {"electron_mass_mₑ": 2.1, "electron_masses_by_direction_mₑ": {"in the ab plane": 2.7, "along c": 1.5}, "electron_density_of_states_mass_mₑ": 4.3, "effective_density_of_conduction_states_at_300_K_per_cm3": 2.3e+20, "conduction_bottom_at": "near k = (0.41, −0.33, 1)", "distance_to_the_next_conduction_band_of_its_spin_eV": 0.48, "distance_to_the_conduction_bottom_of_the_other_spin_eV": 0.91, "hole_mass_mₑ": 8.4, "hole_masses_by_direction_mₑ": {"in the ab plane": 11, "along c": 5.7}, "hole_density_of_states_mass_mₑ": 16, "effective_density_of_valence_states_at_300_K_per_cm3": 1.6e+21, "valence_top_at": "near k = (0.37, −0.21, 0.21)", "distance_to_the_next_valence_band_of_its_spin_eV": 0.02, "distance_to_the_valence_top_of_the_other_spin_eV": 0.11}, "structure": {"cell": {"a": 5.111, "c": 13.644}, "sites": [["Mg", "3a", 0, 0, 0], ["Mg", "3a", 0, 0, 0.4959], ["Mn", "3a", 0, 0, 0.7028], ["Sn", "3a", 0, 0, 0.2087], ["O", "9b", 0.0383, 0.3402, 0.7721], ["O", "9b", 0.0465, 0.6753, 0.2769]], "relaxed_in": "r²SCAN+U (U = 1.7 eV on Mn)", "starting_structure": "a calculated one from the Alexandria database"}, "ground_state": {"method": "r²SCAN+U", "program": "dft", "energy_above_hull_meV_per_atom": 63, "magnetic_order": "ferromagnetic"}, "notes_on_the_results": {"notes": ["HSE06 puts the conduction bottom at zone-boundary point k = (0, 0.5, 1), so the electrons' masses may differ from these."], "on_the_method": {"known_error": "We have no test on magnets or on bands as narrow as its holes', whose masses depend strongly on the functional and the U, and whose real carriers often hop as small polarons."}}, "run_times": {"this_property": ["r²SCAN+U single point with band energies, 6 runs (10 atoms, 8×8×8 k-mesh, spin-polarised): from 11 s (bands at 90 k-points) to 26 s (bands at 302 k-points) on 16 vCPUs (AMD EPYC), summing to 1.9 min.", "BoltzTraP2, band interpolation and Boltzmann transport (10 atoms, 12 bands, 612 irreducible k-points): 20 s on 4 vCPUs (AMD EPYC).", "Together these used 31 vCPU-minutes."]}}